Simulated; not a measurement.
{"formula": "SrPd4Si", "space_group": "Pmma", "property": "Bader charges", "method": {"name": "r²SCAN, with Bader's analysis of the density", "program": "our DFT code", "known_error": "In our tests on over 100 crystals, our DFT code's and VASP's mean charges of an element differed by 0.01 e in the median, and by about 0.3 e at most, in perchlorates, where our DFT code's match a calculation with all the electrons."}, "notes": ["Sites are numbered by element in the order of the structure's list, and are given only where an element's atoms differ by 0.05 e or more.", "A Bader charge is not an oxidation state: in a salt it's usually smaller, and in an alloy it also counts how the atoms share the space.", "Our own script averages the atoms' charges, and gives any maximum of the density on a bond between two like atoms of a non-metal or metalloid to those atoms.", "Electrons between the atoms, as in an electride, count as an atom's unless the density has a maximum there."], "values": {"mean_charges_e": {"Sr": 1.36, "Pd": -0.52, "Si": 0.73}, "charges_of_unlike_sites_e": {"Pd1": -0.47, "Pd2": -0.39, "Pd3": -0.62}, "mean_basin_volumes_Å3": {"Sr": 17.9, "Pd": 19.7, "Si": 11.5}}, "structure": {"cell": {"a": 7.884, "b": 3.834, "c": 7.151}, "sites": [["Sr", "2e", 0.25, 0, 0.3755], ["Pd", "2a", 0, 0, 0], ["Pd", "2f", 0.25, 0.5, 0.0442], ["Pd", "4j", 0.0697, 0.5, 0.7096], ["Si", "2e", 0.25, 0, 0.8125]], "relaxed_in": "r²SCAN", "starting_structure": "a calculated one from the Alexandria database"}, "ground_state": {"method": "r²SCAN", "program": "our DFT code", "energy_above_hull_meV_per_atom": 112, "magnetic_order": "none"}, "notes_on_the_results": {"notes": ["The remaining notes are on the crystal's structure and ground state.", "Another structure of this formula, one from OQMD in space group Pnma, lies 84 meV per atom below the crystal."]}, "run_times": {"this_property": ["Our DFT code, r²SCAN single point with Bader charges (12 atoms, 440 k-points): 23 s on 16 vCPUs (Intel Xeon)."]}}